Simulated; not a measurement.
{"formula": "TiRh3Ga2", "space_group": "P4/mmm", "property": "optical response and colour of a metal", "method": {"name": "r²SCAN", "program": "dft", "known_error": "In our tests on 21 metals, its reflectance near 633 nm missed the measured one by 4 percentage points in the median, but by 19 to 28 in copper, TiN and AuAl₂, and in an earlier test by 38 in VN."}, "notes": ["The spectrum is that of independent particles, without local fields or spin–orbit coupling. The free electrons' damping isn't calculated, but taken as 0.1 eV. The transitions between bands are smeared by 0.1 eV, and their lifetimes, which would smooth peaks and dips, are left out.", "A reflectance is a flat surface's at normal incidence, and the colour is that of its mirror reflection in daylight. They and ε are means over polarisations. The film is free-standing and has that mean ε, and the sunlight is AM1.5G. The sphere is far smaller than the wavelength, and a value for a range is a mean over photon energy. The dip is the lowest clear local minimum from 390 to 750 nm, and its place is only rough.", "The lowest plasmon is taken as the first energy at which ε₁ rises through zero with an ε₂ under 2, or under 5 if that zero is sharp. The strongest peak of energy loss can lie far higher. Over 8 eV ε₁ often grazes zero, so the plasmon can be many eV wide, and another zero could have counted. Its energy hasn't been tested against measurement."], "caution": "The crystal's structure or ground state is in some doubt; see the notes after the results.", "structure": {"cell": {"a": 2.926, "c": 9.768}, "sites": [["Ti", "1a", 0, 0, 0], ["Rh", "1d", 0.5, 0.5, 0.5], ["Rh", "2h", 0.5, 0.5, 0.1779], ["Ga", "2g", 0, 0, 0.338]], "relaxed_in": "r²SCAN", "starting_structure": "a calculated one from the Alexandria database"}, "values": {"unscreened_plasma_energy_of_free_electrons_eV": 4.58, "least_unscreened_plasma_energy_over_polarisations_eV": 4.14, "polarisation_of_plasmon_and_onset": "along c", "lowest_plasmon_eV": 13.96, "interband_onset_eV": null, "reflectance_percent": {"450 nm": 47, "550 nm": 51, "633 nm": 52, "650 nm": 53}, "permittivity_at_633_nm": {"ε1": 4.9, "ε2": 20}, "dip_in_reflectance": {"wavelength_nm": 460, "reflectance_percent": 47}, "interband_ε2": {"0.5 eV": 25, "0.75 eV": 25, "1 eV": 33, "1.25 eV": 34, "1.5 eV": 20, "2 eV": 19, "3 eV": 17, "5 eV": 8.2}, "colour_CIELAB": {"L*": 76, "a*": 0, "b*": 3, "C*": 3}, "sunlight_absorbed_by_an_opaque_piece_percent": 44, "daylight_through_a_10_nm_film_percent": 23, "width_of_hyperbolic_range_eV": 0.0, "absorption_of_a_small_sphere_in_water_um2_per_um3": {"400 to 700 nm": 13, "700 to 1350 nm": 4.4}, "mean_interband_ε2_from_800_to_2500_nm": 28}, "ground_state": {"method": "r²SCAN", "program": "dft", "energy_above_hull_meV_per_atom": 92, "magnetic_order": "none"}, "notes_on_the_results": {"notes": ["The free electrons' plasma energy is 4.58 eV (4.1 across c and 5.3 along c). The plasmon is given for light polarised along c, where the crystal conducts best. That polarisation's ε₁ first rises through zero at 0.82 eV, but with an ε₂ of 44 that is too damped to count as a plasmon. The lowest zero that is sharp, or has little loss, is the plasmon at 13.96 eV.", "Up to 8 eV, the mean ε₂ of the transitions between bands has a local peak of 35 at 1.1 eV. For light polarised along c, the ε₂ of the transitions between bands is already over 1 at 0.3 eV, the lowest energy that is looked at, so no onset is given. A clear window, in which it stays under 1 just above the plasmon, is looked for only where the plasmon lies under 5 eV.", "At 633 nm, by axis, ε is 9.1 + 23i across c and −3.5 + 13i along c.", "The absorption of a small sphere of it in water has no strong, clear peak between 0.5 and 5 eV, but rises to 63 μm² per μm³ by 5 eV. The sphere's plasmon needs ε₁ near −3.5 and a small ε₂.", "From 1.04 eV to 2.23 eV, ε₁ is negative for one polarisation and positive for another, and that is the widest of several such stretches. But to count as hyperbolic it has to be larger in size than ε₂ in both, and no such range is 0.05 eV wide. Within that stretch it comes nearest at 1.60 eV, where ε is 12 + 23i across c and −15 + 14i along c.", "The remaining notes are on the crystal's structure and ground state.", "Started from a learned potential's guess instead, DFT relaxes the crystal into another form, with space group P4/mmm and 13.98 Å³ per atom, which is 10 meV per atom lower, and which the energy above the hull doesn't count."]}, "run_times": {"this_property": ["r²SCAN single point with independent-particle optics (6 atoms, 726 k-points, 363-point k-mesh for the optics, 93 bands, k·p interpolation between the k-points): 37 s on 4 vCPUs (AMD EPYC)."]}}